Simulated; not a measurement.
{"formula": "CaIrZn4", "space_group": "Pmma", "property": "Mössbauer parameters", "of": {"nucleus": "193Ir"}, "method": {"name": "r²SCAN", "program": "dft", "known_error": "These runs use's own PAW data, which differ from the ground state's."}, "notes": ["Spin–orbit coupling is left out, which can move the gradients at and beside Ir. In our tests it moved some heavy elements' by next to nothing, and Bi's in Bi₂Se₃ by over half."], "structure": {"cell": {"a": 7.757, "b": 4.043, "c": 6.934}, "sites": [["Ca", "2e", 0.25, 0, 0.378], ["Ir", "2e", 0.25, 0, 0.7909], ["Zn", "2a", 0, 0, 0], ["Zn", "2f", 0.25, 0.5, 0.0304], ["Zn", "4j", 0.0667, 0.5, 0.6822]], "relaxed_in": "r²SCAN", "starting_structure": "a calculated one from the Alexandria database"}, "values": {"sites": {"Ir": {"isomer_shift_mm_per_s": 0.55, "quadrupole_splitting_mm_per_s": -2.11, "Vzz_1e21_V_per_m2": -13.6, "asymmetry": 0.19, "Vzz_axis": "along a"}}}, "ground_state": {"method": "r²SCAN", "program": "dft", "energy_above_hull_meV_per_atom": 73, "magnetic_order": "none"}, "notes_on_the_results": {"notes": ["The parameters are for atoms at rest. Velocities are for the γ ray of 73 keV. The splitting has the sign of eQVzz, for the ground level's tabulated quadrupole moment Q of +751 mb (Stone, IAEA, INDC(NDS)-0833, 2021).", "By Löwdin's projections in the DFT code, Ir's d orbitals hold 8.65 electrons, and dxy + dx²−y² − (dxz + dyz)/2 − dz² is +0.04, with z along the axis of Vzz. These counts move charge from anions to cations, so they compare only between sites with like neighbours, and to about 0.03 electron. A positive imbalance makes Vzz more positive, but uneven p orbitals, which aren't counted, often outweigh it.", "The isomer shift is against Ir metal, from the density at the nucleus by a straight line that is fitted to the measured shifts of 7 sites. So few sites make the known error itself unsure, and five of them are complex ions, which we calculated in salts of our own choice."]}, "run_times": {"this_property": ["r²SCAN single point with electric field gradients (12 atoms, 840 k-points): 81 s on 4 vCPUs (Intel Xeon).", "r²SCAN single point with electric field gradients on a coarser k-mesh as a check (12 atoms, 420 k-points): 56 s on 4 vCPUs (Intel Xeon).", "r²SCAN single point (12 atoms, 420 k-points): 15 s on 16 vCPUs (AMD EPYC).", "Together these used 13 vCPU-minutes."]}}